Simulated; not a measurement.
{"title": "A matched pair for the selective deposition of As-doped Si: AsH₃, with no inhibitor, on H-terminated Si and on SiO₂", "precursor": "AsH₃ [arsine]", "series": ["Selective deposition: AsH₃ [arsine], with no inhibitor, on two surfaces. The first is each member in turn, and the second is amorphous SiO₂ with 4.1 OH per nm²", "Selective deposition: each precursor, with no inhibitor, on two surfaces. The first is Si(100)-(2×1), with one H on each dimer atom, and the second is amorphous SiO₂ with 4.1 OH per nm²"], "method": "Plane-wave PAW DFT, on periodic slabs. Learned potentials quenched any glass and proposed the poses and paths, and r²SCAN+rVV10 refined the lowest, so it gives the structures, bond lengths and charges. The other functionals' energies are single points on those structures, with hybrids only where the slab has a gap. A lower pose or path may exist, and only a few sorts of first reaction were searched.", "known_errors": "Such calculations failed our test of whether they predict a measured selectivity. A kinetic rule, which we fixed beforehand, turned their energies into a call of growth on one surface, on the other, or with no selectivity. It was right for 22 of 50 published cases (44%), where always saying “no selectivity” is right for 25. Of the 25 selective cases it got 6 and had 3 backwards, and it called 9 of the other 25 selective. Where all the functionals agreed it was right for 19 of 38. On 24 further cases it got 11, as does that same guess. This tests the slabs, the energies and that rule together, and says nothing of any one energy's accuracy. The simpler comparisons of rates that are given here weren't tested themselves, and neither they nor the methods' agreement should be read as a forecast of whether or where a film grows. Each surface is one small, ideal patch, which is taken to stay as it is. A rate is that of the most reactive site that was found, however scarce, so a face with few such sites can seem as reactive as one with many. Steps, grain boundaries, dirt, later reactions, the precursor's decomposition in the gas and the growth of nuclei are left out, so a ratio of first steps' rates isn't a film's selectivity. This method's transition states missed our check against measurements: r²SCAN+rVV10 put 18 of 19, mostly of small molecules on silicon and metals, lower against the gas than experiments do, and was off by 0.38 eV on average (76% of their mean size, or 3.7 decades in a rate at 250 °C), and rev-vdW-DF2 by 0.30 eV (59%). A second check judged r²SCAN+rVV10's mean errors by pass marks that we fixed beforehand. Its measurements are mostly of small molecules, and its desorptions mostly of weakly bound ones, near 200 K. The 55 free-energy barriers to desorption from metals were 22% off, mostly too high, which passes, but is no better than guessing one value for all (rev-vdW-DF2 was 30% off, mostly too low, and misses). Without Au and Ag r²SCAN+rVV10's error is 32%, which would miss. The 31 on bare oxides and graphite were 18% off, which passes (rev-vdW-DF2 was 29% off, and misses). The 20 prefactors of desorption were 1.5 decades off, mostly too high, which only just passes, but is no better than guessing one value for all. The 16 free-energy barriers to a first reaction on metals were 26% off, mostly too low, which misses (rev-vdW-DF2 was 26% off, mostly too low, and misses). The 14 free-energy barriers to a layer's decomposition on metals were 51% off, mostly too high, which misses, and is no better than guessing one value for all (rev-vdW-DF2 was 50% off, and misses). The worst was four times too high, in a perfect layer that left its fragments no free site, and 3 more layers gave no value. The 10 chances that a precursor reacts at a collision were 4.2 decades off, too high in 8, which misses, and is no better than guessing one value for all (rev-vdW-DF2 was 4.0 decades off, too high in 8, and misses). About half of those references are our estimates from the dose that saturates a face, whereas the calculation is for its best site. The 12 chances that H₂ or CH₄ reacts at a collision with a metal were 1.6 decades off, too high in 12, which passes (rev-vdW-DF2 was 1.0 decades off, too high in 10, and passes). The 43 full layers' densities were 27% off, which misses. On metals the outcome was right for 42 of 43 molecules that react on heating, and 18 of 27 that leave whole, which misses. Another 5 of its slowest cases hadn't ended. No rate was checked for a precursor of Mo, Ru or Hf, on a native oxide, or for any precursor on a layer. Our H-terminated Si(100) is taken to keep all its H, but a dimer's loss of H₂ costs only 2.2 eV on average in r²SCAN+rVV10. So a hot face has some bare dimers, whose reactions are left out, and can outweigh those that are given. The SiO₂ slab isn't in its lowest form. The values here count from the slab as it was prepared, unless they say otherwise.", "definitions": "Energies are electronic ones, in eV, with no zero-point term. A binding energy, a top and a reaction energy count from the surface and the molecule apart, and are negative where they lie lower. A reaction's top is its highest saddle, or what stands in for one, and its products may lie higher still. Its barrier is that top above the whole molecule's bound state, as it's given. No barrier was searched between that state and the gas or a path's start, so the desorption barrier is taken as the binding's size. A reaction's values are those of the site where its path was followed, and its product may lie lower at another. A table of the fastest reaction's rates takes each method's own fastest at each temperature. A star marks what is bound to the surface, and ·H a molecule or ligand that has taken up a hydrogen.", "rates": {"about": "Rates are by transition-state theory, from each named method's energies on r²SCAN+rVV10's structures, with a value for each temperature. The spread is the range of the methods' logarithms. rev-vdW-DF2 and optB88-vdW are close kin, so their agreement shows little. Gases are ideal, with their translation, rigid rotation, symmetry number and spin. Calculated vibrations are r²SCAN+rVV10's harmonic ones, of the whole molecule and of the surface's light atoms that it engages. A small imaginary one counts as real, and any under 50 cm⁻¹ is raised to that. Estimated vibrations come from a rule of ours, which turns a gas's rigid motions into soft vibrations and is fitted to calculated ones, so their prefactors are only typical ones. On 919 calculated states, most of them outside that fit, it misses the free energy's thermal part by 12% on average (about 13-fold in a rate at 280 °C), and by far more with bulky ligands, so it's shifted to match a like calculated state where there is one. Every site is taken to cover 0.2 nm², to match the calculated one, to ignore its neighbours and to trap each molecule that strikes it while it's empty. Desorption follows from that by detailed balance. “At once” marks a constant over kT/h, about 10¹³ s⁻¹, where this theory fails and no spread is given. A reaction's rate is how fast an unreacted site is converted for good, if that were its only reaction. A product can fall back until its by-product leaves, or until a further step uses it up, which is assumed to take a second. Only the time that a site spends unreacted is counted, so a rate can exceed that step's. The rate includes the wait for a molecule, so it can't exceed the collisions, and methods that all reach that limit may still differ on the barrier. Tunnelling, other conformers and a weakly bound molecule's free gliding are left out, so the spread isn't the whole error. These are single steps on an ideal face, and not rates of growth.", "celsius": [400, 500, 600], "pressures_Pa": {"precursor": 10}}, "surfaces": {"H-terminated Si": {"is": "Si(100)-(2×1), with one H on each dimer atom", "note": "This is the flat monohydride, whereas a wafer that was last cleaned in HF is rougher and richer in H.", "slab's_band_edges_from_the_vacuum_eV": {"r²SCAN+rVV10": {"highest_filled": -5.24, "lowest_empty": -3.56}, "HSE06-D3(BJ)": {"highest_filled": -5.49, "lowest_empty": -3.37}}}, "SiO₂": {"is": "amorphous SiO₂ with 4.1 OH per nm²", "note": "This is one patch of 1.5 nm² of one glass, whose sites differ from each other and from other patches'. It has strained small rings, and hollows about 5 Å deep.", "slab's_band_edges_from_the_vacuum_eV": {"r²SCAN+rVV10": {"highest_filled": -8.15, "lowest_empty": -1.93}, "HSE06-D3(BJ)": {"highest_filled": -9.09, "lowest_empty": -1.75}}}}, "precursor_on_the_clean_surfaces": {"H-terminated Si": {"cell": "1.18 nm², 80 atoms before the gas, 2×2 k-points and 510 eV", "whole_molecule": {"held_by": "no bond or hydrogen bond, going by distances", "shortest_distances_Å": {"its As to the face's H": 2.92}, "binding_energy_eV": {"r²SCAN+rVV10": -0.2, "rev-vdW-DF2": -0.2, "optB88-vdW": -0.26, "HSE06-D3(BJ)": -0.33, "ωB97M-V": -0.28, "spread": "0.13 eV (65%)"}, "vibrations": "calculated", "desorption": {"log10_rate_constant_per_second": {"r²SCAN+rVV10": ["at once", "at once", "at once"], "rev-vdW-DF2": ["at once", "at once", "at once"], "optB88-vdW": ["at once", "at once", "at once"], "HSE06-D3(BJ)": [12.8, 13.0, 13.1], "ωB97M-V": ["at once", "at once", "at once"]}}}, "fastest_reaction_by_r²SCAN+rVV10_at_500_C": {"equation": "AsH₃ → AsH₂* + H*, opening one of the face's Si–Si bonds", "sort": "scission of its As–H bond", "lengths_at_its_top_Å": {"As–H, parting": 1.52, "Si–Si, parting": 3.73, "As–Si, forming": 2.39, "H–Si, forming": 2.48}, "barrier_eV": {"r²SCAN+rVV10": 1.78, "rev-vdW-DF2": 1.71, "optB88-vdW": 1.74, "HSE06-D3(BJ)": 1.7, "ωB97M-V": 1.99, "spread": "0.29 eV (16%)"}, "top_eV": {"r²SCAN+rVV10": 1.58, "rev-vdW-DF2": 1.51, "optB88-vdW": 1.47, "HSE06-D3(BJ)": 1.37, "ωB97M-V": 1.71, "spread": "0.34 eV (22%)"}, "reaction_energy_eV": {"r²SCAN+rVV10": -0.45, "rev-vdW-DF2": -0.43, "optB88-vdW": -0.55, "HSE06-D3(BJ)": -0.57, "ωB97M-V": -0.53, "spread": "0.14 eV (31%)"}, "vibrations": "calculated", "log10_prefactor_per_second_at_500_C": 11.7}, "log10_rate_of_the_fastest_reaction_per_site_per_second": {"r²SCAN+rVV10": [-10.8, -9.3, -8.8], "rev-vdW-DF2": [-10.3, -9.1, -8.0], "optB88-vdW": [-10.0, -8.7, -8.0], "HSE06-D3(BJ)": [-9.3, -8.2, -8.2], "ωB97M-V": [-11.8, -10.1, -8.9], "spread": [2.5, 1.9, 0.9]}, "other_reactions": [{"equation": "Si–H* + AsH₃ → Si–AsH₂* + H₂", "r²SCAN+rVV10": {"top_eV": 1.84, "reaction_energy_with_the_by_product_in_the_gas_eV": -0.41}}]}, "SiO₂": {"cell": "1.45 nm², 101 atoms before the gas, 1×1 k-points and 540 eV", "whole_molecule": {"held_by": "1 hydrogen bond between its As and the face's H", "shortest_distances_Å": {"its As to the face's H": 2.42}, "bader_charge_of_the_bound_molecule_e": 0.06, "binding_energy_eV": {"r²SCAN+rVV10": -0.42, "rev-vdW-DF2": -0.4, "optB88-vdW": -0.5, "HSE06-D3(BJ)": -0.53, "ωB97M-V": -0.43, "spread": "0.13 eV (31%)"}, "vibrations": "calculated", "desorption": {"log10_prefactor_per_second_at_500_C": 14.2, "log10_rate_constant_per_second": {"r²SCAN+rVV10": [12.3, 12.6, 12.7], "rev-vdW-DF2": [12.5, 12.7, 12.9], "optB88-vdW": [11.8, 12.1, 12.3], "HSE06-D3(BJ)": [11.5, 11.8, 12.1], "ωB97M-V": [12.3, 12.6, 12.7], "spread": [1.0, 0.9, 0.8]}}}, "fastest_reaction_by_r²SCAN+rVV10_at_500_C": {"equation": "O–H* + AsH₃ → O–AsH₂* + H₂", "sort": "exchange of its H with the face's O–H", "lengths_at_its_top_Å": {"O–H, parting": 1.68, "As–H, parting": 1.89, "H–H, forming": 0.82, "As–O, forming": 2.27}, "barrier_eV": {"r²SCAN+rVV10": 2.7, "rev-vdW-DF2": 2.47, "optB88-vdW": 2.46, "HSE06-D3(BJ)": 2.79, "ωB97M-V": 2.77, "spread": "0.33 eV (12%)"}, "top_eV": {"r²SCAN+rVV10": 2.28, "rev-vdW-DF2": 2.07, "optB88-vdW": 1.96, "HSE06-D3(BJ)": 2.26, "ωB97M-V": 2.34, "spread": "0.38 eV (17%)"}, "reaction_energy_with_the_by_product_in_the_gas_eV": {"r²SCAN+rVV10": 0.31, "rev-vdW-DF2": 0.24, "optB88-vdW": 0.11, "HSE06-D3(BJ)": 0.31, "ωB97M-V": 0.28, "spread": "0.20 eV (65%)"}, "desorption_barrier_of_the_by_product_eV": {"r²SCAN+rVV10": 0.09, "rev-vdW-DF2": 0.08, "optB88-vdW": 0.1, "HSE06-D3(BJ)": 0.11, "ωB97M-V": 0.09, "spread": "0.03 eV"}, "vibrations": "calculated and estimated", "log10_prefactor_per_second_at_500_C": 12.1}, "log10_rate_of_the_fastest_reaction_per_site_per_second": {"r²SCAN+rVV10": [-16.2, -13.8, -12.0], "rev-vdW-DF2": [-14.6, -12.5, -10.8], "optB88-vdW": [-13.8, -11.8, -10.2], "HSE06-D3(BJ)": [-16.0, -13.7, -11.9], "ωB97M-V": [-16.7, -14.3, -12.4], "spread": [2.9, 2.5, 2.2]}, "other_reactions": [{"equation": "AsH₃ → AsH₂* + H*, with the H going to the face's O, opening one of the face's Si–O bonds", "r²SCAN+rVV10": {"top_eV": 1.81, "reaction_energy_eV": 0.62}, "notes_on_the_results": {"doubts": ["At 500 °C its product mostly falls back."]}}]}}, "comparison": {"about": "These are calculated steps on ideal slabs, and no forecast of whether or where a film grows, even where the methods agree. A rule that we built on such steps called 22 of 50 published cases of selective deposition rightly (44%), where always saying “no selectivity” gets 25. What follows comes from the same states as the rates above. The precursor's uptake is how often an empty site gains it for at least a second. Where the bound molecule stays that long, every collision is assumed to count, less any that a calculated saddle before that state turns back. Otherwise it's the collisions times the chance of its likeliest reaction that leaves its central atom there. It has a range where a product can fall back or carry that atom off, or where the whole molecule, if it ignored its neighbours, would fill most sites but leaves within a second, as the further step that uses that state up takes a second or no time. Where r²SCAN+rVV10 has a by-product leave within that second, its calculated exit is the further step, and gives no range.", "log10_of_the_precursor's_uptake_on_H-terminated Si_over_that_on_SiO₂": {"r²SCAN+rVV10": ["1.4 to 5.3", "1.1 to 4.5", "0.2 to 3.3"], "rev-vdW-DF2": ["1.6 to 4.3", "1.0 to 3.4", "0.7 to 2.8"], "optB88-vdW": ["1.8 to 3.8", "1.4 to 3.1", "0.7 to 2.2"], "HSE06-D3(BJ)": ["2.2 to 6.7", "1.5 to 5.5", "0.1 to 5.1"], "ωB97M-V": ["1.5 to 4.8", "1.3 to 4.2", "0.9 to 3.5"], "spread": [2.9, 2.4, 2.9]}, "at_500_C": "By r²SCAN+rVV10, on H-terminated Si the precursor is taken up by reacting (AsH₃ → AsH₂* + H*, opening one of the face's Si–Si bonds), at about 10^-9 s⁻¹. On H-terminated Si every H is taken to stay, but some may leave as H₂ at this temperature, and the uptake at the freed atoms, which is left out, could be far faster and so overturn any lead of the other face's. On SiO₂ the precursor is taken up by reacting (O–H* + AsH₃ → O–AsH₂* + H₂), at under 10^-10 s⁻¹. Its calculated uptake is at least tenfold faster on H-terminated Si by all 5 methods. It's under 10^-4 s⁻¹ on both by all 5 methods."}}